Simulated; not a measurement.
{"formula": "K2CoNpO6", "space_group": "I4/mmm", "property": "magnetic ground state among collinear orders", "method": {"name": "r²SCAN+U (U = 2.3 eV on Co)", "program": "dft", "known_error": "On oxides and halides with a U in our tests, it told rightly whether a magnet has a net moment or is an antiferromagnet in 158 of 184, missed measured ordered moments by 0.3 μB on average, and gave an order to 10 of 11 that really have none."}, "notes": ["The moments are spins alone, and a site's is that within a sphere whose radius is about 0.4 of its atom's shortest bond.", "The values with spin–orbit coupling rest on a further run, with no atom moved and the spins started along c. All the others leave it out.", "In our tests on oxides, the gap in r²SCAN with a U missed measured ones by 0.5 eV on average, and was about as often too wide as too narrow."], "caution": "Some of these results are doubtful; see the notes after them.", "values": {"magnetic_order": "antiferromagnetic", "kind_of_order_is_decided_in_this_method": true, "net_moment_μB_per_formula_unit": 0.0, "site_moments_μB": {"Co": [1.76, -1.76]}, "with_spin_orbit": {"sizes_of_spin_moments_μB": {"Co": 1.76}}, "without_it_on_the_same_k_points": {"sizes_of_spin_moments_μB": {"Co": 1.76}}, "list_of_orders": [{"order": "the ground state's order (spins opposed in all of the Co–Co pairs at 5.55 Å and half at 6.10 Å)", "energy_meV_per_magnetic_atom": -8.2}, {"order": "spins opposed in half of the Co–Co pairs at 5.55 Å and half at 6.10 Å", "energy_meV_per_magnetic_atom": -6.1}, {"order": "parallel spins", "energy_meV_per_magnetic_atom": 0}, {"order": "spins opposed in none of the Co–Co pairs at 5.55 Å and all at 6.10 Å", "energy_meV_per_magnetic_atom": 0.1}]}, "structure": {"cell": {"a": 5.545, "c": 9.338}, "sites": [["K", "4d", 0, 0.5, 0.25], ["Co", "2a", 0, 0, 0], ["Np", "2b", 0, 0, 0.5], ["O", "4e", 0, 0, 0.3007], ["O", "8h", 0.2337, 0.2337, 0]], "relaxed_in": "r²SCAN+U (U = 2.3 eV on Co)", "starting_structure": "a calculated one from the Alexandria database"}, "ground_state": {"method": "r²SCAN+U", "program": "dft", "energy_above_hull_meV_per_atom": 102}, "notes_on_the_results": {"notes": ["By their coarse meshes of k-points, the list's energies can be several meV off.", "Spins are opposed in all of the Co–Co pairs at 5.55 Å and in half at 6.10 Å. The spins form alternating (110) layers, 3.9 Å apart.", "This is the lowest state found from eight collinear starts. The list's distances and energies, per Co, are from rougher runs with fewer k-points, on the structure relaxed from parallel spins. With the full k-points, and relaxed only where that promised a gain, this state lies 8.3 meV per Co below parallel spins. Relaxing this order promised next to no gain, so its structure is the one to which the parallel start relaxed. The list leaves out the state without moments, which lies at +1847.", "The electrons with a U may settle in several states, and this is the lowest that a search found in this cell."]}}